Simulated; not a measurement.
{"formula": "MgAgSb", "space_group": "I-4c2", "property": "point defect", "of": {"defect": "interstitial Ag"}, "method": {"name": "HSE06 supercell at one k-point, with the atoms held where r²SCAN left them after a search in PBEsol, and corrected for its size", "program": "VASP 6.6.1, with our DFT code for the band gap and the permittivities, and pydefect 0.10.1 for the correction"}, "notes": ["Charges from +3 to −1 were calculated, in a supercell of 96 atoms whose images lie 13.0 Å apart. There, at one mean-value k-point, away from Γ, VASP relaxed nine defect structures with PBEsol, and then, with r²SCAN, the best at each charge that the defect held. A relaxation stops, often at its first step in the second functional, once it is predicted to gain under 4 meV more in the first or 8 meV in the second, and that gain is counted. One that runs out of steps may have up to 50 meV left. The size correction (after Kumagai and Oba) uses a static permittivity of 31 to 32 by axis.", "Where Ag has a partly filled d or f shell, its levels are less sure, since its structures and spins come from semilocal functionals, and a hybrid too can misplace such a shell.", "Only its likeliest places were calculated, so a lower one may have been missed. Only the nearest neighbours are listed, so longer bonds may be left out.", "A shallow level's depth isn't the hybrid's own, since the model takes its mass and permittivity from the study in r²SCAN."], "caution": "Some of these results are doubtful; see the notes after them.", "values": {"host_band_gap_eV": 0.3, "stable_charges": [1, 0], "transition_levels": [{"charges": "+1/0", "above_valence_band_eV": 0.3, "below_conduction_band_eV": 0.0, "kind": "shallow donor"}]}, "structure": {"cell": {"a": 9.221, "c": 12.653}, "sites": [["Mg", "16i", 0.0276, 0.2809, 0.1133], ["Ag", "4a", 0, 0, 0.25], ["Ag", "4b", 0, 0, 0], ["Ag", "8e", 0.2801, 0.2801, 0.25], ["Sb", "16i", 0.0267, 0.2661, 0.3832]], "relaxed_in": "r²SCAN", "starting_structure": "a measured one from the Crystallography Open Database"}, "ground_state": {"method": "r²SCAN", "program": "our DFT code", "energy_above_hull_meV_per_atom": 23, "magnetic_order": "none"}, "notes_on_the_results": {"notes": ["VASP then ran HSE06 on two of the defect's structures and on the perfect cell, with the atoms held. Those are the states that were stable in r²SCAN or might become so, with any other spin that lay lowest in PBEsol but that neither of the two could hold, and the hybrid hasn't tested any other charge. The valence-band top is the perfect cell's highest level, moved by r²SCAN's step from its k-point to the true top, and the gap of 0.3 eV is HSE06's by our DFT code. These values leave out spin–orbit coupling, which hardly changes the ground state's gap.", "As the Fermi level rises through the gap, the defect's charge goes from +1 to 0. (+1/0) is shallow: no deeper state of its electron was found, and a hydrogen-like model with a calculated band mass of 0.27 free-electron masses binds it by under 0.01 eV. No negative state was found to be stable in the gap.", "Counting from the valence-band top, the study from r²SCAN's energies, in the same gap, has (+1/0) shallow, under 0.01 eV from the conduction-band bottom by a hydrogen-like model.", "At a charge of +1, it has 4 Mg at 2.75 Å and 4 Sb at 2.78 Å.", "In HSE06 some of the charge is in a band at a charge of 0, so that state is left out.", "These further numbers aren't settled. A state at a charge of 0 isn't counted, since some of the charge is in a band. If it is counted, then by HSE06's own states, at +1 and 0, (+1/0) lies 0.20 eV inside the conduction band. The energy of so spread an electron depends on the cell. At its one k-point, the perfect crystal's lowest empty level lies 0.37 eV above the conduction-band bottom, and the electron gains up to 0.06 eV by exchange with itself.", "Another form of this crystal is 3 meV per atom lower, so this one may be unstable to a distortion that this supercell can't hold.", "The remaining notes are on the crystal's structure and ground state.", "In r²SCAN, a gap as narrow as this crystal's is often half the real one, or less."], "on_the_method": {"known_error": "This sort of defect wasn't checked systematically, but donors' levels deeper than 0.1 eV were 0.3 eV from measured ones on average, and anion vacancies' 0.5 eV."}}, "run_times": {"this_property": ["Our DFT code, r²SCAN single point (24 atoms, 16 k-points): 24 s on 4 vCPUs (Intel Xeon).", "Our DFT code, HSE06 single point with band energies, 3 runs (24 atoms, 3×3×3 k-mesh): from 3.2 min (bands at 4 k-points) to 5.4 min (bands at 10 k-points) on 32 vCPUs (Intel Xeon), summing to 14 min.", "Our DFT code, r²SCAN single point with band energies (24 atoms, 75 k-points, bands at 4 k-points): 71 s on 4 vCPUs (Intel Xeon).", "Our DFT code, r²SCAN DFPT Γ-point phonons, permittivity and Born charges with their ground state (24 atoms, 75 k-points, 8×8×8 k-mesh for the density and further k-points of its own for the field's response): 21 min on 16 vCPUs (Intel Xeon).", "pydefect, finite-size charge corrections, 10 runs: 1 to 3 s each on 4 vCPUs (AMD EPYC), summing to 19 s.", "Its runs, timed or not, include those on the perfect crystal, and the semilocal search for the defect's structures."]}}